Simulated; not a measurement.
{"formula": "KAgBeBr4", "space_group": "P2_1/m", "property": "electric field gradients and quadrupole couplings", "method": {"name": "r²SCAN+rVV10", "program": "dft", "known_error": "In our tests on 74 crystals, 83 quadrupole couplings of various elements lay typically 10% from the measured ones, and within 25% four times in five, though small ones can be far off."}, "notes": ["The gradients are for atoms at rest. Vzz is the tensor's principal value of largest size. A coupling is the size of eQVzz/h, for the isotope's tabulated quadrupole moment Q (Stone, IAEA, INDC(NDS)-0833, 2021). A site's number counts its element's sites in the structure's order.", "The remaining notes are on the crystal's structure and ground state.", "r²SCAN+rVV10 puts Cu's and Ag's filled d levels too high, so such a compound's gap is typically 1 to 2 eV too narrow, and can close."], "caution": "Some of these results are doubtful; see the notes after them.", "structure": {"cell": {"a": 6.481, "b": 7.138, "c": 8.536, "beta": 107.21}, "sites": [["K", "2e", 0.2444, 0.25, 0.4327], ["Ag", "2e", 0.2807, 0.25, 0.9507], ["Be", "2e", 0.7078, 0.25, 0.8139], ["Br", "2e", 0.8824, 0.25, 0.6307], ["Br", "2e", 0.9289, 0.25, 0.0608], ["Br", "4f", 0.4893, 0.0069, 0.7751]], "relaxed_in": "r²SCAN+rVV10", "starting_structure": "a calculated one from the Alexandria database"}, "values": {"sites": {"K": {"Vzz_1e21_V_per_m2": -0.78, "asymmetry": 0.39, "isotope": "39K", "quadrupole_coupling_size_MHz": 1.14, "highest_NQR_line_MHz": 0.586}, "Ag": {"Vzz_1e21_V_per_m2": -5.11, "asymmetry": 0.13}, "Be": {"Vzz_1e21_V_per_m2": -0.042, "asymmetry": 0.5, "isotope": "9Be", "quadrupole_coupling_size_MHz": 0.054, "highest_NQR_line_MHz": 0.028}, "Br1": {"Vzz_1e21_V_per_m2": 18.0, "asymmetry": 0.1, "Vzz_axis": "towards a neighbouring Be", "isotope": "79Br", "quadrupole_coupling_size_MHz": 134, "highest_NQR_line_MHz": 67.3}, "Br2": {"Vzz_1e21_V_per_m2": -19.0, "asymmetry": 0.82, "Vzz_axis": "along b", "isotope": "79Br", "quadrupole_coupling_size_MHz": 142, "highest_NQR_line_MHz": 78.6}, "Br3": {"Vzz_1e21_V_per_m2": 11.6, "asymmetry": 0.41, "Vzz_axis": "towards a neighbouring Be", "isotope": "79Br", "quadrupole_coupling_size_MHz": 86.7, "highest_NQR_line_MHz": 44.5}}}, "ground_state": {"method": "r²SCAN+rVV10", "program": "dft", "energy_above_hull_meV_per_atom": 21, "magnetic_order": "none"}, "notes_on_the_results": {"notes": ["By Löwdin's projections, Br1's p orbital along the axis of Vzz holds 1.68 electrons, and the two across it 1.90 each on average; Br2's p orbital along the axis of Vzz holds 1.92 electrons, and the two across it 1.75 each on average; Br3's p orbital along the axis of Vzz holds 1.69 electrons, and the two across it 1.87 each on average. These counts move charge from anions to cations, so they compare only between sites with like neighbours, and to about 0.03 electron. In our tests such counts followed large changes of a gradient, but not always those of about 10%.", "Where the asymmetry is near 1, Vzz's sign and axis say little."]}, "run_times": {"this_property": ["r²SCAN+rVV10 single point with electric field gradients (14 atoms, 120 k-points): 18 s on 16 vCPUs (Intel Xeon).", "r²SCAN+rVV10 single point (14 atoms, 120 k-points): 20 s on 16 vCPUs (Intel Xeon).", "Together these used 10 vCPU-minutes."]}}